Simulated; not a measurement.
{"formula": "PdGa2I6Br2", "space_group": "C2/m", "property": "orbital make-up of the electronic states", "method": {"name": "r²SCAN+rVV10, with Löwdin's projections of the states", "program": "our DFT code", "known_error": "In our tests on 61 crystals, our DFT code and VASP agreed within 0.05 eV on a centre and 1 point on a share nine times in ten, but another choice of orbitals often changes a share by 10 to 60% of itself, and typically moves a centre by 0.1 eV, or by 0.3 for an early metal's d and 0.7 for a metal's p."}, "notes": ["Our DFT code projects the states on free atoms' orbitals, made orthogonal by Löwdin's method, and our own script averages over energy, so counts and shares are approximate.", "A shell's centre is the mean energy of the middle 80% of its filled states, over all its element's atoms, and its marks are the means around their 10% and 90% points. Its count includes its share of the bonds, so a formally empty shell has one too.", "The shares of the highest filled and the lowest empty state are means over any states that are degenerate with them. Those within 0.3 eV can differ, since a flatter band nearby can outweigh that state.", "The rest of the states lies in shells that aren't named, such as most elements' outer s, or in no orbital, as between the atoms. Most metals' empty p shells aren't projected on, so their neighbours' counts and shares take in part of that weight.", "These states are calculated without spin–orbit coupling, which would split Br 4p and I 5p.", "The remaining notes are on the crystal's structure and ground state.", "With spin–orbit coupling a gap in r²SCAN+rVV10 is usually too narrow, so it needn't be nearer the real one than the gap without."], "caution": "The crystal's structure or ground state is in some doubt; see the notes after the results.", "values": {"filled_shells": {"Pd 4d": {"electrons_per_atom": 9.1, "centre_eV": -1.78, "lower_mark_eV": -3.8, "upper_mark_eV": -0.2}, "Ga 4s": {"electrons_per_atom": 1.1, "centre_eV": -6.91, "lower_mark_eV": -13.4, "upper_mark_eV": -4.6}, "Ga 4p": {"electrons_per_atom": 1.7, "centre_eV": null, "lower_mark_eV": null, "upper_mark_eV": -1.6}, "I 5p": {"electrons_per_atom": 5.1, "centre_eV": -1.76, "lower_mark_eV": -4.0, "upper_mark_eV": -0.3}, "Br 4p": {"electrons_per_atom": 5.3, "centre_eV": -1.71, "lower_mark_eV": -3.9, "upper_mark_eV": -0.6}}, "shares_within_0.3_eV_of_the_valence_band_top_percent": {"I 5p": 62, "Pd 4d": 26, "Br 4p": 8, "Ga 4p": 1, "the rest": 2}, "shares_within_0.3_eV_of_the_conduction_band_bottom_percent": {"I 5p": 62, "Pd 4d": 32, "Ga 4p": 1, "the rest": 4}, "shares_of_the_highest_filled_state_percent": {"I 5p": 56, "Pd 4d": 29, "Br 4p": 8, "Ga 4p": 1, "Ga 4s": 1, "the rest": 5}, "shares_of_the_lowest_empty_state_percent": {"I 5p": 60, "Pd 4d": 33, "Ga 4p": 1, "Br 4p": 1, "the rest": 5}}, "structure": {"cell": {"a": 13.191, "b": 8.091, "c": 7.578, "beta": 93.66}, "sites": [["Pd", "2a", 0, 0, 0], ["Ga", "4i", 0.214, 0, 0.3365], ["I", "4i", 0.1566, 0, 0.6466], ["I", "8j", 0.1186, 0.2308, 0.1464], ["Br", "4i", 0.3866, 0, 0.3155]], "relaxed_in": "r²SCAN+rVV10", "starting_structure": "a calculated one from the Open Quantum Materials Database"}, "ground_state": {"method": "r²SCAN+rVV10", "program": "our DFT code", "energy_above_hull_meV_per_atom": 3, "magnetic_order": "none"}, "notes_on_the_results": {"notes": ["Part of Ga 4p lies far down, among the s bands, which pull its lower mark down to −13.0 eV, and can pull its centre too, which comes out at −5.44 eV, so neither is given as a value.", "Energies are from the valence-band top, and states are counted down to −12 eV, or −17 for Ga 4s, Ga 4p, I 5p and Br 4p. A shell may have gaps between its marks, so its centre is a mean and needn't be a level. Weight in a distant band can pull a mark far out, and the centre too.", "The remaining notes are on the crystal's structure and ground state.", "In our tests on crystals of molecules, so narrow a gap in r²SCAN+rVV10 was typically 25 to 40% narrower than HSE06's."]}, "run_times": {"this_property": ["Our DFT code, r²SCAN+rVV10 single point with density of states (11 atoms, 4×4×4 k-mesh, 8×8×8 k-mesh for the density of states): 23 s on 16 vCPUs (AMD EPYC)."]}}